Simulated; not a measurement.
{"formula": "Sc4ZrPt5", "space_group": "P4/mmm", "property": "electric field gradients and quadrupole couplings", "method": {"name": "r²SCAN", "program": "dft", "known_error": "In our tests on 74 crystals, 83 quadrupole couplings of various elements lay typically 10% from the measured ones, and within 25% four times in five, though small ones can be far off."}, "notes": ["Spin–orbit coupling is left out, which can move the gradients at and beside Pt. In our tests it moved some heavy elements' by next to nothing, and Bi's in Bi₂Se₃ by over half."], "caution": "Some of these results are doubtful; see the notes after them.", "values": {"sites": null}, "structure": {"cell": {"a": 3.282, "c": 16.603}, "sites": [["Sc", "2g", 0, 0, 0.2039], ["Sc", "2g", 0, 0, 0.4011], ["Zr", "1a", 0, 0, 0], ["Pt", "1d", 0.5, 0.5, 0.5], ["Pt", "2h", 0.5, 0.5, 0.104], ["Pt", "2h", 0.5, 0.5, 0.3032]], "relaxed_in": "r²SCAN", "starting_structure": "a calculated one from the Alexandria database"}, "ground_state": {"method": "r²SCAN", "program": "dft", "energy_above_hull_meV_per_atom": 62, "magnetic_order": "none"}, "notes_on_the_results": {"notes": ["The gradients are for atoms at rest. Vzz is the tensor's principal value of largest size, in 10²¹ V/m², and η its asymmetry. A site's number counts its element's sites in the structure's order. None is given as a value, since a gradient at Pt didn't settle.", "At Pt1, Vzz = −1.55 along c and η = 0. A coarser mesh of k-points changes it by 9%.", "At Pt2, Vzz = +1.41 along c and η = 0.", "The gradient at Pt3 didn't settle, since its Vzz of about −0.56 changes by 0.44 on a coarser mesh of k-points.", "By Löwdin's projections, Pt1's d orbitals hold 9.05 electrons, and dxy + dx²−y² − (dxz + dyz)/2 − dz² is +0.01, with z along the axis of Vzz; Pt2's d orbitals hold 9.00 electrons, and dxy + dx²−y² − (dxz + dyz)/2 − dz² is 0.00, with z along the axis of Vzz. These counts move charge from anions to cations, so they compare only between sites with like neighbours, and to about 0.03 electron. A positive imbalance makes Vzz more positive, but uneven p orbitals, which aren't counted, often outweigh it.", "Vzz at other sites: Sc1 −0.11, Sc2 +0.20, Zr −0.55. Vzz at Sc and Zr is unsure, since it changes much with the k-points.", "At another element's site that isn't called unsure, a coarser mesh of k-points may change the gradient by up to a quarter, or by 0.04 × 10²¹ V/m² where it is small."]}, "run_times": {"this_property": ["r²SCAN single point with electric field gradients (10 atoms, 2,352 k-points, 800 eV cutoff): 38 s on 16 vCPUs (AMD EPYC).", "r²SCAN single point with electric field gradients (10 atoms, 1,024 k-points, 800 eV cutoff): 81 s on 4 vCPUs (AMD EPYC).", "r²SCAN single point (10 atoms, 484 k-points): 23 s on 4 vCPUs (AMD EPYC).", "Together these used 17 vCPU-minutes."]}}